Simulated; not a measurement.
{"material": "V₅Si₃ on c-BN(110)", "family": "contacts to nitride semiconductors", "design": {"semiconductor": "c-BN", "face": "(110)", "contact": "V5Si3"}, "name": "V₅Si₃ on c-BN(110)", "semiconductor": "c-BN", "semiconductor_face": "(110)", "contact": "V5Si3", "contact_structure": "relaxed from COD 1539602", "contact_space_group": "I4/mcm", "spin": "none, so any magnetic order is left out", "terminating_element": null, "segregated_element": null, "method": "Periodic cells of alternating semiconductor and contact, each with two interfaces and its own orientation of the contact, which takes the strain. The learned potential PET-MAD chose each cell's endings and arrangement. Our DFT code then relaxed all but the semiconductor's middle in r²SCAN (PAW, 480 eV). A barrier joins r²SCAN's Fermi level to the bulk's HSE06 band edges through the electrostatic potential in that middle, with spin–orbit coupling in the valence edge. It and the interface energy are means of the cell's two interfaces. The interface energy is against the bulk semiconductor and the strained contact, whose strain energy is the learned potential's, at the chemical potentials given, which are in the middle of any range that is left free, and against the pure element for any added atoms. That with no reservoir has each cell at the potentials that favour it least, of those that the two crystals allow. A relaxation has settled once its forces are under 0.12 eV/Å and the next step promises under 0.03 eV, or once they are under 0.35 eV/Å and two steps have gained under 0.03 eV.", "check_against_measurements": {"summary": "This method failed its comparison with measurements on such contacts. Against published electron barriers of 13 contacts on GaN and AlN, it was 1.16 eV off (root mean square), though studies of n-type and p-type layers differ by more than that among themselves. Within one study, the difference between two contacts was 1.00 eV off, which is worse than the 0.42 eV of predicting none. AlGaN₂, BN, most compounds and interface energies are unchecked. That comparison came before the search was made to favour stoichiometric faces, and a rerun of most of its cases was still worse than predicting none. The calculated gaps of GaN and AlN are 3.15 and 5.61 eV, against a measured 3.43 (Liu et al., MRS Proceedings) and 6.02 (Physical Review B 82, 075208, 2010). So these values are this method's, and aren't known to be a real contact's.", "properties": {}}, "notes": ["with one cell, the barrier is that of the arrangement found, and another search could give a different one", "every interface is clean and at 0 K; the search lets the outer 3 to 4 Å of each crystal mix, which for a reactive metal can take up most or all of the contact, as that may be only 11 Å thick", "the search is short and can miss the lowest arrangement, and the barriers have no image lowering or band bending", "the k-mesh is shifted to leave out the zone's centre, so states at a band's very edge aren't sampled; a negative barrier means that the Fermi level lies in the band, and its size is rough", "VASP supplied the band edges' small steps from the k-mesh to the true extrema, and the spin–orbit shift", "in choosing the cells, any more or less N than a stoichiometric face has was priced at whichever end of the semiconductor's range of chemical potentials favours it least"], "electron_barrier_eV": 2.95, "hole_barrier_eV": 2.83, "hse06_band_gap_eV": 5.78, "interface_energy_J_per_m2": 4.18, "interface_energy_with_no_reservoir_J_per_m2": 4.37, "values_are": "means over the cells", "cells_without_a_result": 0, "barrier_standard_error_eV": 0.27, "barrier_standard_error_is": "from the 0.27 eV by which such a contact's cells usually scatter", "chemical_potentials_against_the_elements_eV": {"B": -1.32, "N": -1.32, "V": -0.5, "Si": -0.83}, "cells": [{"contact_face": "(110)", "contact_strains_percent": [-5.3, -5.8], "area_angstrom2": 55.4, "formula": "B96N96Si32V56", "electron_barrier_eV": 2.95, "hole_barrier_eV": 2.83, "interface_energy_J_per_m2": 4.18, "k_mesh": [6, 2, 1], "largest_force_eV_per_angstrom": 0.265, "relaxation_settled": true, "thickest_mixed_layer_angstrom": 0.0, "contact_atoms": 88, "contact_atoms_over_3.6_angstrom_from_the_semiconductors": 67, "structure_from_the_learned_potential": {"lattice_angstrom": [[2.555, 3.613, 0.0], [-10.22, 7.227, 0.0], [-2.558, 3.626, 40.121]], "species": ["Si", "Si", "V", "V", "V", "V", "Si", "Si", "Si", "Si", "V", "V", "Si", "Si", "V", "V", "V", "V", "V", "V", "N", "N", "N", "B", "N", "N", "B", "N", "B", "B", "B", "B", "N", "B", "N", "N", "B", "N", "B", "B", "B", "N", "B", "N", "N", "N", "N", "B", "B", "N", "B", "N", "N", "B", "B", "B", "B", "N", "B", "B", "N", "B", "N", "B", "N", "B", "N", "N", "B", "N", "B", "N", "N", "N", "B", "N", "B", "N", "B", "B", "N", "N", "N", "N", "N", "N", "B", "B", "B", "B", "B", "B", "N", "N", "N", "N", "N", "N", "B", "B", "B", "B", "B", "B", "N", "N", "N", "N", "N", "N", "B", "B", "B", "B", "B", "B", "N", "N", "N", "N", "N", "N", "B", "B", "B", "B", "B", "B", "N", "N", "N", "N", "N", "N", "B", "B", "B", "B", "B", "B", "N", "N", "N", "N", "N", "N", "B", "B", "B", "B", "B", "B", "N", "B", "N", "N", "B", "B", "N", "B", "B", "N", "N", "B", "N", "N", "B", "N", "B", "N", "N", "B", "B", "N", "B", "B", "B", "B", "B", "N", "B", "N", "N", "B", "N", "B", "N", "N", "N", "B", "N", "B", "B", "N", "N", "B", "N", "B", "B", "N", "B", "B", "B", "N", "B", "N", "B", "N", "B", "N", "N", "N", "V", "V", "V", "V", "V", "V", "Si", "Si", "V", "V", "Si", "Si", "Si", "Si", "V", "V", "V", "V", "Si", "Si", "V", "V", "V", "V", "V", "V", "Si", "Si", "Si", "Si", "V", "V", "V", "V", "V", "V", "Si", "Si", "V", "V", "V", "V", "Si", "Si", "Si", "Si", "V", "V", "V", "V", "Si", "Si", "V", "V", "V", "V", "V", "V", "Si", "Si", "Si", "Si", "V", "V", "V", "V", "V", "V"], "cartesian_positions_angstrom": [[-7.058, 5.664, -14.338], [-0.593, 3.806, -14.328], [-6.764, 8.158, -14.28], [-4.721, 6.738, -14.28], [-2.903, 2.741, -14.264], [-0.882, 1.293, -14.256], [-2.524, 6.553, -13.291], [-3.808, 4.747, -13.201], [-7.653, 10.138, -13.166], [-8.932, 8.322, -13.165], [-6.021, 4.948, -12.291], [-1.607, 4.552, -12.268], [-5.748, 7.443, -12.056], [-1.892, 1.993, -12.008], [0.342, 3.138, -11.93], [-7.947, 6.265, -11.693], [-3.808, 6.224, -11.252], [-7.636, 8.742, -11.216], [-3.822, 3.311, -11.177], [0.008, 0.701, -11.103], [-0.017, 2.603, -9.661], [-7.63, 6.363, -9.594], [-7.662, 9.96, -9.551], [-6.362, 5.547, -9.54], [-5.047, 6.259, -9.524], [-2.56, 6.271, -9.52], [-1.327, 1.867, -9.517], [-2.622, 2.658, -9.514], [-6.34, 9.16, -9.511], [1.284, 1.853, -9.484], [-1.303, 5.471, -9.413], [-3.829, 5.416, -9.369], [-6.379, 4.524, -8.336], [-0.002, 3.579, -8.322], [-1.292, 4.433, -8.322], [-6.357, 8.151, -8.321], [-5.086, 7.244, -8.323], [1.255, 4.493, -8.311], [-7.635, 7.264, -8.32], [0.001, 0.008, -8.28], [-5.129, 3.61, -8.274], [-8.933, 8.126, -8.266], [-2.582, 3.571, -8.264], [-3.839, 4.466, -8.225], [-0.002, 2.68, -7.036], [-7.647, 6.335, -7.036], [-7.665, 9.932, -7.015], [-6.37, 9.042, -7.014], [-6.377, 5.433, -7.018], [-5.106, 6.333, -7.022], [-1.281, 1.781, -6.999], [-2.568, 6.304, -7.004], [-2.556, 2.674, -6.994], [-1.285, 5.399, -6.992], [1.286, 1.793, -6.993], [-3.846, 5.413, -6.962], [0.0, 3.602, -5.739], [-6.377, 8.14, -5.748], [-7.651, 7.234, -5.74], [-5.103, 7.237, -5.74], [-6.38, 4.523, -5.752], [0.008, -0.006, -5.729], [-1.276, 0.885, -5.748], [-5.115, 3.61, -5.723], [-1.285, 4.496, -5.746], [-2.563, 3.601, -5.718], [-8.937, 8.121, -5.742], [-3.839, 4.505, -5.721], [-6.383, 9.037, -4.459], [-7.661, 6.33, -4.47], [-6.382, 5.428, -4.46], [-0.003, 2.707, -4.469], [-2.561, 6.323, -4.461], [-7.662, 9.94, -4.461], [1.282, 1.804, -4.465], [-5.104, 6.332, -4.471], [-1.274, 1.796, -4.461], [-2.554, 2.7, -4.462], [-1.282, 5.416, -4.457], [-3.835, 5.418, -4.449], [-6.387, 8.13, -3.194], [-3.832, 4.517, -3.194], [-6.387, 4.517, -3.194], [-1.278, 4.517, -3.194], [-8.942, 8.13, -3.194], [-1.278, 0.903, -3.194], [-7.665, 7.227, -3.194], [-5.11, 3.613, -3.194], [-5.11, 7.227, -3.194], [-2.555, 3.613, -3.194], [-10.22, 7.227, -3.194], [0.0, 3.613, -3.194], [-7.665, 6.323, -1.916], [-2.555, 6.323, -1.916], [-5.11, 6.323, -1.916], [-2.555, 2.71, -1.916], [-7.665, 9.936, -1.916], [0.0, 2.71, -1.916], [-6.387, 9.033, -1.916], [-3.832, 5.42, -1.916], [-6.387, 5.42, -1.916], [-1.278, 5.42, -1.916], [1.278, 1.807, -1.916], [-1.278, 1.807, -1.916], [-6.387, 8.13, -0.639], [-3.832, 4.517, -0.639], [-6.387, 4.517, -0.639], [-1.278, 4.517, -0.639], [-8.942, 8.13, -0.639], [-1.278, 0.903, -0.639], [-7.665, 7.227, -0.639], [-5.11, 3.613, -0.639], [-5.11, 7.227, -0.639], [-2.555, 3.613, -0.639], [0.0, 0.0, -0.639], [0.0, 3.613, -0.639], [-7.665, 6.323, 0.639], [-2.555, 6.323, 0.639], [-5.11, 6.323, 0.639], [-2.555, 2.71, 0.639], [-7.665, 9.936, 0.639], [0.0, 2.71, 0.639], [-6.387, 9.033, 0.639], [-3.832, 5.42, 0.639], [-6.387, 5.42, 0.639], [-1.278, 5.42, 0.639], [-8.942, 9.033, 0.639], [-1.278, 1.807, 0.639], [-6.387, 8.13, 1.916], [-3.832, 4.517, 1.916], [-6.387, 4.517, 1.916], [-1.278, 4.517, 1.916], [-8.942, 8.13, 1.916], [-1.278, 0.903, 1.916], [-7.665, 7.227, 1.916], [-5.11, 3.613, 1.916], [-5.11, 7.227, 1.916], [-2.555, 3.613, 1.916], [-10.22, 7.227, 1.916], [0.0, 3.613, 1.916], [-7.665, 6.323, 3.194], [-2.555, 6.323, 3.194], [-5.11, 6.323, 3.194], [-2.555, 2.71, 3.194], [-7.665, 9.936, 3.194], [0.0, 2.71, 3.194], [-6.387, 9.033, 3.194], [-3.832, 5.42, 3.194], [-6.387, 5.42, 3.194], [-1.278, 5.42, 3.194], [1.278, 1.807, 3.194], [-1.278, 1.807, 3.194], [-6.4, 8.129, 4.462], [-7.669, 7.221, 4.448], [-6.396, 4.511, 4.465], [-1.28, 4.525, 4.47], [-5.12, 7.224, 4.452], [-2.555, 3.613, 4.463], [-8.941, 8.131, 4.469], [-5.114, 3.607, 4.46], [-0.002, 3.618, 4.458], [-1.28, 0.912, 4.475], [-3.84, 4.515, 4.47], [-0.003, 0.005, 4.462], [-7.665, 6.317, 5.726], [-2.55, 2.709, 5.74], [-6.389, 5.412, 5.721], [-5.114, 6.31, 5.74], [-6.386, 9.032, 5.724], [-2.559, 6.314, 5.748], [0.011, 2.719, 5.748], [1.282, 1.817, 5.734], [-1.274, 5.43, 5.731], [-7.659, 9.939, 5.754], [-1.268, 1.823, 5.74], [-3.832, 5.413, 5.74], [-7.677, 7.225, 6.971], [-5.132, 7.211, 6.985], [-2.551, 3.609, 6.993], [-3.848, 8.096, 6.993], [-5.125, 3.592, 7.005], [-6.405, 8.121, 7.008], [-8.944, 8.141, 7.014], [0.014, 3.628, 7.009], [-1.277, 4.522, 7.012], [0.005, 0.015, 7.02], [-1.264, 0.919, 7.032], [-3.845, 4.492, 7.036], [-7.665, 6.277, 8.23], [-6.408, 5.382, 8.263], [-2.549, 2.719, 8.269], [-6.405, 9.042, 8.273], [-1.275, 5.437, 8.28], [-2.582, 6.3, 8.316], [0.026, 2.74, 8.317], [-8.919, 9.061, 8.314], [-5.127, 6.26, 8.317], [-1.255, 1.851, 8.317], [-3.846, 5.392, 8.324], [-7.657, 9.953, 8.342], [-7.665, 7.234, 9.367], [-5.14, 7.29, 9.413], [-2.55, 3.67, 9.485], [-3.899, 8.078, 9.509], [0.044, 3.753, 9.509], [-6.396, 8.089, 9.517], [-5.154, 3.681, 9.519], [-8.879, 8.086, 9.524], [0.032, 0.143, 9.531], [-1.278, 4.551, 9.548], [-1.242, 0.946, 9.595], [-3.846, 4.423, 9.668], [-1.275, 6.137, 11.098], [-5.105, 8.746, 11.173], [-1.249, 3.338, 11.217], [-7.64, 8.036, 11.252], [0.987, 4.481, 11.715], [-3.494, 4.959, 11.909], [-3.175, 7.427, 12.006], [0.641, 2.039, 12.042], [-5.445, 6.371, 12.271], [-7.301, 10.381, 12.292], [-2.554, 2.922, 13.163], [-1.272, 4.737, 13.166], [-7.644, 6.564, 13.204], [-6.361, 8.372, 13.291], [-2.166, 6.728, 14.253], [-4.185, 8.172, 14.264], [-8.561, 8.556, 14.275], [-0.383, 2.751, 14.272], [-4.431, 5.625, 14.329], [1.878, 3.869, 14.338], [-6.477, 9.818, 15.256], [-2.632, 4.345, 15.221], [-6.271, 6.912, 15.26], [0.077, 5.134, 15.229], [-3.851, 6.512, 16.631], [-0.015, 1.099, 16.637], [-7.846, 8.071, 16.633], [-1.478, 6.245, 16.625], [-4.908, 8.657, 16.629], [-1.072, 3.242, 16.628], [1.305, 2.987, 16.639], [-5.077, 4.783, 16.636], [-6.286, 6.932, 18.036], [0.099, 5.129, 18.03], [-6.47, 9.792, 18.04], [-2.645, 4.362, 18.032], [-4.464, 5.649, 18.942], [1.922, 3.847, 18.942], [-0.372, 2.758, 18.98], [-4.202, 8.175, 18.982], [-8.554, 8.549, 18.985], [-2.169, 6.736, 18.98], [-6.376, 8.36, 20.056], [-2.549, 2.938, 20.058], [-7.655, 6.554, 20.064], [-1.272, 4.746, 20.061], [-3.448, 4.928, 21.138], [-7.277, 10.354, 21.132], [-5.48, 6.366, 21.138], [0.905, 4.563, 21.138], [0.644, 2.039, 21.177], [-3.188, 7.454, 21.179], [-7.746, 7.984, 22.082], [-1.367, 6.166, 22.09], [-5.009, 8.738, 22.086], [-1.179, 3.322, 22.089], [-5.128, 4.705, 23.488], [1.264, 2.905, 23.48], [-6.567, 9.878, 23.486], [-2.756, 4.438, 23.494], [-6.185, 6.85, 23.492], [0.204, 5.048, 23.49], [0.028, 1.181, 23.482], [-3.799, 6.589, 23.488], [-4.992, 8.72, 24.864], [-1.199, 3.326, 24.888], [-7.752, 8.014, 24.867], [-1.354, 6.152, 24.903]]}, "structure_relaxed_in_r2scan": {"lattice_angstrom": [[2.555, 3.613, 0.0], [-10.22, 7.227, 0.0], [-2.557, 3.598, 40.125]], "species": ["Si", "Si", "V", "V", "V", "V", "Si", "Si", "Si", "Si", "V", "V", "Si", "Si", "V", "V", "V", "V", "V", "V", "N", "N", "N", "B", "N", "N", "B", "N", "B", "B", "B", "B", "N", "B", "N", "N", "B", "N", "B", "B", "B", "N", "B", "N", "N", "N", "N", "B", "B", "N", "B", "N", "N", "B", "B", "B", "B", "N", "B", "B", "N", "B", "N", "B", "N", "B", "N", "N", "B", "N", "B", "N", "N", "N", "B", "N", "B", "N", "B", "B", "N", "N", "N", "N", "N", "N", "B", "B", "B", "B", "B", "B", "N", "N", "N", "N", "N", "N", "B", "B", "B", "B", "B", "B", "N", "N", "N", "N", "N", "N", "B", "B", "B", "B", "B", "B", "N", "N", "N", "N", "N", "N", "B", "B", "B", "B", "B", "B", "N", "N", "N", "N", "N", "N", "B", "B", "B", "B", "B", "B", "N", "N", "N", "N", "N", "N", "B", "B", "B", "B", "B", "B", "N", "B", "N", "N", "B", "B", "N", "B", "B", "N", "N", "B", "N", "N", "B", "N", "B", "N", "N", "B", "B", "N", "B", "B", "B", "B", "B", "N", "B", "N", "N", "B", "N", "B", "N", "N", "N", "B", "N", "B", "B", "N", "N", "B", "N", "B", "B", "N", "B", "B", "B", "N", "B", "N", "B", "N", "B", "N", "N", "N", "V", "V", "V", "V", "V", "V", "Si", "Si", "V", "V", "Si", "Si", "Si", "Si", "V", "V", "V", "V", "Si", "Si", "V", "V", "V", "V", "V", "V", "Si", "Si", "Si", "Si", "V", "V", "V", "V", "V", "V", "Si", "Si", "V", "V", "V", "V", "Si", "Si", "Si", "Si", "V", "V", "V", "V", "Si", "Si", "V", "V", "V", "V", "V", "V", "Si", "Si", "Si", "Si", "V", "V", "V", "V", "V", "V"], "cartesian_positions_angstrom": [[-7.043, 5.726, -14.381], [-0.588, 3.855, -14.336], [-6.749, 8.222, -14.271], [-4.72, 6.797, -14.278], [-2.898, 2.803, -14.272], [-0.887, 1.343, -14.248], [-2.517, 6.616, -13.285], [-3.808, 4.821, -13.163], [-7.652, 10.191, -13.143], [-8.921, 8.366, -13.136], [-6.039, 4.977, -12.324], [-1.601, 4.624, -12.28], [-5.765, 7.466, -12.061], [-1.915, 2.07, -11.989], [0.327, 3.174, -11.859], [-7.936, 6.285, -11.6], [-3.798, 6.382, -11.235], [-7.587, 8.786, -11.215], [-3.832, 3.37, -11.193], [-0.03, 0.774, -11.119], [-0.021, 2.62, -9.68], [-7.621, 6.383, -9.564], [-7.675, 9.974, -9.549], [-6.36, 5.522, -9.599], [-5.05, 6.274, -9.534], [-2.556, 6.306, -9.507], [-1.34, 1.864, -9.535], [-2.62, 2.673, -9.523], [-6.33, 9.19, -9.502], [1.265, 1.896, -9.471], [-1.305, 5.469, -9.482], [-3.836, 5.424, -9.397], [-6.384, 4.531, -8.342], [-0.016, 3.596, -8.335], [-1.294, 4.459, -8.338], [-6.353, 8.162, -8.326], [-5.081, 7.248, -8.344], [1.248, 4.502, -8.312], [-7.633, 7.282, -8.327], [-0.005, 0.026, -8.291], [-5.129, 3.631, -8.291], [-8.934, 8.144, -8.284], [-2.573, 3.582, -8.292], [-3.828, 4.476, -8.252], [-0.006, 2.693, -7.045], [-7.65, 6.348, -7.036], [-7.66, 9.947, -7.02], [-6.368, 9.054, -7.027], [-6.381, 5.441, -7.042], [-5.106, 6.337, -7.026], [-1.292, 1.792, -7.016], [-2.562, 6.313, -7.011], [-2.561, 2.686, -7.007], [-1.285, 5.408, -7.016], [1.284, 1.809, -7.007], [-3.84, 5.424, -6.991], [-0.004, 3.605, -5.757], [-6.379, 8.138, -5.752], [-7.655, 7.233, -5.754], [-5.105, 7.231, -5.753], [-6.384, 4.521, -5.757], [0.003, -0.003, -5.743], [-1.279, 0.893, -5.744], [-5.113, 3.611, -5.74], [-1.285, 4.501, -5.752], [-2.562, 3.597, -5.737], [-8.94, 8.129, -5.74], [-3.832, 4.508, -5.736], [-6.384, 9.036, -4.473], [-7.663, 6.328, -4.472], [-6.388, 5.422, -4.475], [-0.0, 2.709, -4.475], [-2.556, 6.317, -4.466], [-7.664, 9.938, -4.466], [1.28, 1.805, -4.469], [-5.112, 6.325, -4.469], [-1.276, 1.802, -4.469], [-2.554, 2.702, -4.463], [-1.277, 5.415, -4.47], [-3.837, 5.418, -4.466], [-6.387, 8.13, -3.194], [-3.832, 4.517, -3.194], [-6.387, 4.517, -3.194], [-1.278, 4.517, -3.194], [-8.942, 8.13, -3.194], [-1.278, 0.903, -3.194], [-7.665, 7.227, -3.194], [-5.11, 3.613, -3.194], [-5.11, 7.227, -3.194], [-2.555, 3.613, -3.194], [-10.22, 7.227, -3.194], [0.0, 3.613, -3.194], [-7.665, 6.323, -1.916], [-2.555, 6.323, -1.916], [-5.11, 6.323, -1.916], [-2.555, 2.71, -1.916], [-7.665, 9.936, -1.916], [0.0, 2.71, -1.916], [-6.387, 9.033, -1.916], [-3.832, 5.42, -1.916], [-6.387, 5.42, -1.916], [-1.278, 5.42, -1.916], [1.278, 1.807, -1.916], [-1.278, 1.807, -1.916], [-6.387, 8.13, -0.639], [-3.832, 4.517, -0.639], [-6.387, 4.517, -0.639], [-1.278, 4.517, -0.639], [-8.942, 8.13, -0.639], [-1.278, 0.903, -0.639], [-7.665, 7.227, -0.639], [-5.11, 3.613, -0.639], [-5.11, 7.227, -0.639], [-2.555, 3.613, -0.639], [0.0, 0.0, -0.639], [0.0, 3.613, -0.639], [-7.665, 6.323, 0.639], [-2.555, 6.323, 0.639], [-5.11, 6.323, 0.639], [-2.555, 2.71, 0.639], [-7.665, 9.936, 0.639], [0.0, 2.71, 0.639], [-6.387, 9.033, 0.639], [-3.832, 5.42, 0.639], [-6.387, 5.42, 0.639], [-1.278, 5.42, 0.639], [-8.942, 9.033, 0.639], [-1.278, 1.807, 0.639], [-6.387, 8.13, 1.916], [-3.832, 4.517, 1.916], [-6.387, 4.517, 1.916], [-1.278, 4.517, 1.916], [-8.942, 8.13, 1.916], [-1.278, 0.903, 1.916], [-7.665, 7.227, 1.916], [-5.11, 3.613, 1.916], [-5.11, 7.227, 1.916], [-2.555, 3.613, 1.916], [-10.22, 7.227, 1.916], [0.0, 3.613, 1.916], [-7.665, 6.323, 3.194], [-2.555, 6.323, 3.194], [-5.11, 6.323, 3.194], [-2.555, 2.71, 3.194], [-7.665, 9.936, 3.194], [0.0, 2.71, 3.194], [-6.387, 9.033, 3.194], [-3.832, 5.42, 3.194], [-6.387, 5.42, 3.194], [-1.278, 5.42, 3.194], [1.278, 1.807, 3.194], [-1.278, 1.807, 3.194], [-6.391, 8.127, 4.467], [-7.667, 7.221, 4.468], [-6.389, 4.508, 4.463], [-1.282, 4.522, 4.47], [-5.114, 7.222, 4.47], [-2.554, 3.609, 4.47], [-8.938, 8.133, 4.47], [-5.11, 3.609, 4.468], [-0.001, 3.619, 4.471], [-1.274, 0.904, 4.47], [-3.832, 4.513, 4.472], [0.004, 0.005, 4.472], [-7.667, 6.312, 5.739], [-2.549, 2.71, 5.744], [-6.395, 5.402, 5.738], [-5.119, 6.305, 5.751], [-6.394, 9.031, 5.743], [-2.557, 6.312, 5.743], [0.007, 2.72, 5.75], [1.281, 1.811, 5.755], [-1.272, 5.419, 5.747], [-7.665, 9.942, 5.752], [-1.266, 1.811, 5.751], [-3.837, 5.412, 5.751], [-7.669, 7.226, 6.995], [-5.12, 7.213, 7.014], [-2.554, 3.615, 7.012], [-3.84, 8.105, 7.01], [-5.125, 3.596, 7.015], [-6.394, 8.122, 7.013], [-8.937, 8.138, 7.024], [0.018, 3.634, 7.027], [-1.277, 4.525, 7.022], [0.006, 0.016, 7.042], [-1.262, 0.925, 7.034], [-3.842, 4.502, 7.039], [-7.661, 6.276, 8.254], [-6.402, 5.386, 8.295], [-2.547, 2.718, 8.286], [-6.41, 9.048, 8.295], [-1.287, 5.444, 8.292], [-2.591, 6.305, 8.312], [0.034, 2.742, 8.325], [-8.917, 9.049, 8.343], [-5.125, 6.266, 8.338], [-1.244, 1.858, 8.327], [-3.852, 5.396, 8.334], [-7.666, 9.947, 8.343], [-7.667, 7.225, 9.397], [-5.137, 7.273, 9.482], [-2.57, 3.699, 9.471], [-3.897, 8.091, 9.525], [0.058, 3.769, 9.503], [-6.389, 8.109, 9.509], [-5.174, 3.666, 9.536], [-8.881, 8.076, 9.534], [0.029, 0.099, 9.6], [-1.289, 4.55, 9.549], [-1.232, 0.961, 9.566], [-3.856, 4.422, 9.681], [-1.31, 6.183, 11.119], [-5.111, 8.783, 11.195], [-1.201, 3.352, 11.211], [-7.63, 8.178, 11.237], [1.006, 4.468, 11.606], [-3.506, 4.97, 11.859], [-3.193, 7.48, 11.988], [0.623, 2.036, 12.062], [-5.433, 6.422, 12.281], [-7.315, 10.388, 12.327], [-2.535, 2.934, 13.134], [-1.265, 4.758, 13.141], [-7.64, 6.616, 13.165], [-6.35, 8.412, 13.287], [-2.167, 6.749, 14.247], [-4.177, 8.21, 14.272], [-8.554, 8.59, 14.28], [-0.364, 2.788, 14.271], [-4.422, 5.648, 14.336], [1.897, 3.905, 14.382], [-6.461, 9.852, 15.242], [-2.631, 4.368, 15.175], [-6.259, 6.947, 15.224], [0.088, 5.17, 15.207], [-3.837, 6.556, 16.623], [0.004, 1.151, 16.645], [-7.82, 8.088, 16.632], [-1.46, 6.255, 16.616], [-4.911, 8.703, 16.632], [-1.082, 3.297, 16.617], [1.305, 2.999, 16.642], [-5.08, 4.796, 16.623], [-6.268, 6.967, 18.055], [0.109, 5.159, 18.048], [-6.468, 9.822, 18.051], [-2.645, 4.393, 18.053], [-4.456, 5.678, 18.918], [1.931, 3.88, 18.922], [-0.368, 2.791, 18.978], [-4.193, 8.206, 18.985], [-8.545, 8.579, 18.993], [-2.162, 6.765, 18.975], [-6.368, 8.392, 20.062], [-2.543, 2.969, 20.062], [-7.646, 6.586, 20.063], [-1.266, 4.776, 20.062], [-3.44, 4.957, 21.149], [-7.268, 10.384, 21.132], [-5.471, 6.398, 21.14], [0.909, 4.596, 21.146], [0.652, 2.071, 21.204], [-3.18, 7.484, 21.207], [-7.745, 8.014, 22.074], [-1.368, 6.199, 22.072], [-4.991, 8.772, 22.07], [-1.169, 3.352, 22.076], [-5.115, 4.748, 23.501], [1.281, 2.956, 23.48], [-6.543, 9.893, 23.493], [-2.738, 4.447, 23.508], [-6.189, 6.894, 23.493], [0.195, 5.102, 23.507], [0.028, 1.191, 23.483], [-3.803, 6.601, 23.502], [-4.983, 8.751, 24.902], [-1.189, 3.362, 24.916], [-7.739, 8.043, 24.884], [-1.354, 6.173, 24.949]]}}], "notes_on_the_results": {"notes": ["the search could add or remove atoms at the chemical potentials given, as if from a reservoir, and the interface energy includes what that gained; had the two crystals been their only source, with pure elements left over, the same cells would give 4.37 J/m², or less if those elements reacted in turn"]}, "run_times": ["structure search with the learned potential PET-MAD (280 atoms): 1,325 s on 16 vCPUs (AMD EPYC).", "r²SCAN relaxation in our DFT code (280 atoms): 1,376 s on 16 vCPUs (Intel Xeon).", "r²SCAN single point in our DFT code (280 atoms): 1,949 s on 16 vCPUs (AMD EPYC)."]}